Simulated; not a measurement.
{"material": "amorphous In₆₁Zn₂₄W₁₅ oxide", "nominal_atomic_percent": {"In": 23.42, "O": 61.61, "W": 5.76, "Zn": 9.21}, "how_its_cells_were_made": "The learned potential PET-MAD-S 1.6 cooled 6 melts of about 102 atoms (starting temperature 3100 to 3400 K) at 68 to 220 K/ps, with its pressure corrected to DFT's, to 45% of their starting temperature, and then to 300 K in a few ps. VASP, in r²SCAN+rVV10 without spin, then relaxed each glass's atoms and volume at 0 K. Springs kept the hot anions from pairing. So fast a quench leaves more disorder than a real glass has, and the composition may really crystallise or unmix.", "cell": "Number 3 of 6. One cell's values scatter about the glass's.", "atoms_in_the_cell": {"In": 24, "O": 63, "W": 6, "Zn": 9}, "structure": {"method": "A learned potential's quench, last relaxed in r²SCAN+rVV10 by our DFT code.", "cubic_cell_side_angstrom": 11.002, "positions_angstrom": {"In": [[2.11, 2.3, 3.23], [6.81, 10.82, 5.31], [0.86, 2.21, 6.62], [4.82, 0.0, 1.56], [7.9, 7.31, 5.02], [3.58, 0.41, 5.72], [4.3, 2.73, 8.0], [8.36, 10.1, 2.63], [6.27, 7.53, 1.55], [4.37, 8.41, 6.64], [9.99, 5.41, 7.8], [0.39, 6.31, 10.49], [6.76, 5.22, 7.2], [9.78, 1.97, 4.1], [9.37, 8.57, 10.18], [4.82, 6.27, 4.34], [1.38, 8.7, 8.08], [1.11, 10.57, 2.13], [4.03, 6.07, 9.55], [7.93, 4.83, 2.24], [2.8, 5.8, 2.05], [9.73, 10.22, 6.61], [1.03, 7.69, 4.88], [10.82, 3.32, 1.25]], "O": [[3.12, 7.92, 4.95], [4.87, 0.64, 7.61], [3.19, 7.19, 7.9], [0.35, 8.98, 6.27], [8.17, 2.94, 5.47], [3.19, 5.05, 3.99], [9.84, 5.91, 1.63], [9.43, 3.53, 2.78], [6.93, 6.42, 3.38], [6.16, 3.11, 7.1], [8.41, 0.37, 0.91], [10.4, 9.74, 8.72], [2.94, 10.03, 7.28], [6.17, 9.63, 2.32], [9.31, 1.28, 9.62], [9.27, 6.56, 9.59], [6.86, 1.37, 9.39], [2.47, 6.53, 0.08], [8.31, 4.14, 8.41], [1.13, 7.23, 2.76], [4.91, 7.62, 10.85], [7.89, 0.33, 7.09], [1.44, 4.16, 2.33], [5.7, 4.64, 5.32], [4.91, 10.53, 10.52], [0.24, 10.5, 0.14], [3.65, 1.77, 1.73], [2.47, 0.35, 3.92], [2.57, 9.5, 9.69], [10.95, 8.04, 0.49], [3.27, 1.32, 9.42], [8.05, 0.72, 3.82], [5.21, 3.43, 9.99], [8.52, 6.07, 6.5], [0.28, 1.48, 2.39], [10.97, 4.38, 10.52], [7.09, 5.81, 0.67], [7.54, 9.27, 9.86], [0.75, 1.99, 10.61], [3.04, 9.72, 1.77], [3.12, 4.47, 8.46], [0.7, 2.98, 4.68], [8.32, 3.28, 0.27], [5.33, 9.31, 8.29], [0.46, 3.88, 7.78], [8.53, 8.24, 1.7], [6.02, 1.78, 0.93], [4.67, 4.58, 1.53], [9.83, 7.19, 4.04], [0.81, 5.88, 5.83], [4.36, 7.29, 2.55], [4.95, 9.88, 5.08], [6.64, 3.39, 3.19], [5.46, 1.52, 4.91], [0.87, 0.77, 8.21], [0.66, 6.72, 8.46], [8.29, 9.32, 5.18], [6.06, 6.1, 8.91], [2.76, 3.63, 10.98], [10.42, 0.95, 5.79], [10.5, 9.49, 2.83], [5.91, 7.13, 5.97], [2.94, 2.25, 6.41]], "W": [[10.28, 7.51, 2.29], [3.91, 10.69, 9.01], [10.97, 0.62, 9.76], [7.62, 1.67, 10.99], [4.34, 3.16, 0.54], [6.47, 3.04, 4.91]], "Zn": [[1.43, 3.57, 9.47], [6.9, 10.55, 8.55], [1.99, 5.61, 7.32], [6.23, 7.97, 9.45], [7.83, 5.23, 10.03], [1.28, 4.76, 4.38], [7.86, 2.31, 7.81], [3.18, 8.44, 0.29], [3.87, 9.01, 3.5]]}}, "density": {"method": "The volume that VASP's r²SCAN+rVV10 gave after the learned potential's quench.", "known_error": "It was 4% from the measured density (root mean square) in 45 oxide glasses and dense films.", "g_per_cm3": 6.8}, "thermal_conductivity": {"method": "Calculated by the harmonic theory of Allen and Feldman, in r²SCAN+rVV10 without spin, by our plane-wave PAW DFT code. That relaxed the cell's atoms again at its volume, to 0.003 eV/Å, and found its force constants by perturbation theory, at 500 eV and Γ. They were interpolated to 4×4×4 wavevectors, with the long-ranged forces of the Born charges. A mode's diffusivity sums its couplings to the others by the heat flux, and we gave that sum's delta function a Gaussian's standard deviation of 0.95 meV, which is four spacings of the lower half of the modes. The modes have Bose–Einstein statistics, and the structure is frozen at every temperature. Anharmonicity, the long free paths of sound waves, any electrons' heat and a film's interfaces are left out.", "known_error": "It usually reads low, and it failed its check on films. For about 55 bulk oxide glasses at room temperature, it gave a median 0.8 of the measured value, and 0.65 to 1.1 for eight in ten. About a quarter of those were measured as diffusivities, which we multiplied by our own heat capacities. For 19 oxide and nitride films the median was 0.8 too, but that range was 0.5 to 1.6, and it predicted the changes between one laboratory's films no better than assuming none. In–Zn and In–Ga–Zn oxides read 0.45 to 0.75, and no oxide of Hf or Zr could be checked. Other temperatures are nearly unchecked, and the cold values can be much lower still, as Si₃N₄'s was at 100 K.", "cautions": ["Some of these results are doubtful; see the notes after them."], "at_300_k_w_per_m_k": 0.711, "along_x_y_and_z_at_300_k_w_per_m_k": [0.686, 0.744, 0.703], "by_temperature_w_per_m_k": {"100 K": 0.423, "150 K": 0.542, "200 K": 0.621, "250 K": 0.674, "300 K": 0.711, "400 K": 0.755, "500 K": 0.779, "600 K": 0.793}, "notes_on_the_results": {"cautions": ["In this cell, some interpolated modes away from Γ are imaginary, and are left out."]}}, "dielectric_response": {"method": "Perturbation theory in r²SCAN+rVV10 by our DFT code, on a shifted 2×2×2 mesh, with the ions' part from the harmonic modes at Γ. One soft mode can dominate that part in a cell.", "known_error": "These weren't themselves checked against measurements. In 356 oxide cells both constants were a median 2% above those of a method in VASP, whose static constant erred by about 25% against measured oxides. That one was 1.6 to 1.8 times too high for five of nine films with much La or Zr, and only 0.4 to 0.6 of the four highest measured constants, those of Nb₂O₅, SrTa₂O₆, LaLuO₃ and a bismuth borate.", "electronic_dielectric_constant": 4.44, "static_dielectric_constant": 16.2, "mean_born_charges_e": {"In": 3.34, "O": -2.11, "W": 5.47, "Zn": 2.21}}, "notes_on_the_results": {"remarks": ["1 of the 6 melts showed Bragg peaks at first, and ended amorphous only when cooled again, faster."]}, "run_times": ["r²SCAN+rVV10 relaxation, perturbation theory with a field and Allen–Feldman sums in our DFT code (102 atoms): 653 s on 16 vCPUs (AMD EPYC)."]}